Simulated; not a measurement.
{"formula": "AgCuPO4", "space_group": "Pbca", "property": "altermagnetism and spin splitting", "method": {"name": "r²SCAN+U (U = 3 eV on Cu)", "program": "dft", "known_error": "Its classing of a given order agreed with a second analysis for all 137 antiferromagnets in our tests, so it is as sure as the calculated order and structure."}, "notes": ["The remaining notes are on the crystal's structure and ground state.", "In our tests on ten oxides and oxychlorides of divalent Cu, the gap in r²SCAN with a U missed measured ones by 0.4 eV on average, and was from 1.0 too narrow to 0.4 too wide.", "r²SCAN+U can choose the wrong magnetic order, or give one to a crystal that really has none.", "Where Cu is beyond divalent, the gap and the moments can be false: r²SCAN with a U gave both to LaCuO₃, whose films are paramagnetic metals (Wang et al., arXiv:2504.07369, 2025)."], "structure": {"cell": {"a": 5.631, "b": 7.573, "c": 15.844}, "sites": [["Ag", "8c", 0.1381, 0.1749, 0.217], ["Cu", "8c", 0.111, 0.6791, 0.5247], ["P", "8c", 0.0973, 0.5213, 0.8894], ["O", "8c", 0.0405, 0.655, 0.1126], ["O", "8c", 0.0517, 0.1654, 0.5645], ["O", "8c", 0.142, 0.5804, 0.7987], ["O", "8c", 0.166, 0.501, 0.4387]], "relaxed_in": "r²SCAN+U (U = 3 eV on Cu)", "starting_structure": "a measured one from the Crystallography Open Database"}, "values": {"is_altermagnet": false, "largest_spin_moment_within_a_sphere_μB": 0.73, "best_other_order_less_best_altermagnet_meV_per_magnetic_atom": -1.7}, "ground_state": {"method": "r²SCAN+U", "program": "dft", "energy_above_hull_meV_per_atom": 5, "magnetic_order": "antiferromagnetic"}, "notes_on_the_results": {"notes": ["In the calculated order, spins are opposed in all of the Cu–Cu pairs at 3.09 Å and in all at 3.11 Å. The real crystal's pattern can be another.", "It isn't an altermagnet, since an inversion takes one spin's atoms to the other's, which makes the two spins' bands the same at every k-point. Of the orders that were searched, the best altermagnet lies 1.7 meV per Cu higher. That compares the best order of each sort on the structure and k-points of the search's rougher runs, and so leaves out what each gains by relaxing."]}}